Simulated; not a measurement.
{"formula": "AgCuIn2Sn2S8", "space_group": "Imm2", "property": "infrared spectrum", "method": {"name": "r²SCAN, from the harmonic vibrations at Γ and the Born charges", "program": "dft", "known_error": "In our tests of r²SCAN on 200 measured infrared and Raman lines of 41 crystals, half of the frequencies were within 1.6% and nine in ten within 7%, soft ones worst, but no intensity was compared with a measurement."}, "notes": ["By symmetry, the optical modes are 6A2, seen in Raman spectra alone; and 13A1 + 10B1 + 10B2, seen in both Raman and infrared spectra.", "Only a few kinds of bond are examined in naming a mode's motion, so it may also stretch others.", "The lines are at their harmonic, transverse frequencies. Stability away from Γ wasn't calculated. Intensities are areas, averaged over directions and for a mole of the formula as it's written. A relative one has the largest as 100, and is null where symmetry forbids the line. Brackets give the direction of the field that is absorbed. Only the main shares of the kinetic energy are given.", "The values leave out spin–orbit coupling.", "The remaining notes are on the crystal's structure and ground state.", "r²SCAN puts Cu's and Ag's filled d levels too high, so such a compound's gap is typically 0.6 to 1.1 eV too narrow, and can close."], "values": {"infrared_active_lines": 33, "strongest_line_cm-1": 215, "its_intensity_km_per_mol": 1432, "total_intensity_km_per_mol": 4530, "highest_polar_longitudinal_frequency_cm-1": 372, "lines": [{"frequency_cm-1": 54, "symmetry": "B2 (∥ b)", "relative_intensity": 0, "raman_active": true, "kinetic_energy": "In 67%, Sn 19%"}, {"frequency_cm-1": 58, "symmetry": "A2", "relative_intensity": null, "raman_active": true, "kinetic_energy": "In 50%, Sn 36%"}, {"frequency_cm-1": 61, "symmetry": "B1 (∥ a)", "relative_intensity": 0, "raman_active": true, "kinetic_energy": "Sn 60%, In 24%, S 16%"}, {"frequency_cm-1": 64, "symmetry": "B2 (∥ b)", "relative_intensity": 0, "raman_active": true, "kinetic_energy": "Cu 40%, Ag 26%, In 26%"}, {"frequency_cm-1": 71, "symmetry": "B2 (∥ b)", "relative_intensity": 0, "raman_active": true, "kinetic_energy": "Ag 49%, Cu 47%"}, {"frequency_cm-1": 72, "symmetry": "A1 (∥ c)", "relative_intensity": 0, "raman_active": true, "kinetic_energy": "Ag 58%, In 16%"}, {"frequency_cm-1": 78, "symmetry": "B1 (∥ a)", "relative_intensity": 1, "raman_active": true, "kinetic_energy": "Ag 60%, Sn 29%"}, {"frequency_cm-1": 86, "symmetry": "A1 (∥ c)", "relative_intensity": 0, "raman_active": true, "kinetic_energy": "Cu 78%"}, {"frequency_cm-1": 91, "symmetry": "A1 (∥ c)", "relative_intensity": 0, "raman_active": true, "kinetic_energy": "In 56%, Sn 37%"}, {"frequency_cm-1": 92, "symmetry": "A2", "relative_intensity": null, "raman_active": true, "kinetic_energy": "Sn 56%, In 38%"}, {"frequency_cm-1": 99, "symmetry": "B1 (∥ a)", "relative_intensity": 1, "raman_active": true, "kinetic_energy": "Cu 72%"}, {"frequency_cm-1": 144, "symmetry": "B2 (∥ b)", "relative_intensity": 10, "raman_active": true, "kinetic_energy": "In 50%, Sn 18%, S 18%"}, {"frequency_cm-1": 154, "symmetry": "A1 (∥ c)", "relative_intensity": 9, "raman_active": true, "kinetic_energy": "In 38%, Sn 28%"}, {"frequency_cm-1": 164, "symmetry": "B1 (∥ a)", "relative_intensity": 4, "raman_active": true, "kinetic_energy": "Sn 35%, In 26%, Cu 16%"}, {"frequency_cm-1": 184, "symmetry": "B2 (∥ b)", "relative_intensity": 0, "raman_active": true, "kinetic_energy": "S 100%"}, {"frequency_cm-1": 187, "symmetry": "A2", "relative_intensity": null, "raman_active": true, "kinetic_energy": "S 100%"}, {"frequency_cm-1": 189, "symmetry": "B1 (∥ a)", "relative_intensity": 1, "raman_active": true, "kinetic_energy": "S 100%"}, {"frequency_cm-1": 198, "symmetry": "A1 (∥ c)", "relative_intensity": 5, "raman_active": true, "kinetic_energy": "Sn 46%, In 44%"}, {"frequency_cm-1": 204, "symmetry": "A1 (∥ c)", "relative_intensity": 0, "raman_active": true, "kinetic_energy": "S 99%"}, {"frequency_cm-1": 204, "symmetry": "A2", "relative_intensity": null, "raman_active": true, "kinetic_energy": "S 100%"}, {"frequency_cm-1": 215, "symmetry": "B1 (∥ a)", "relative_intensity": 100, "raman_active": true, "kinetic_energy": "S 73%, Sn 17%"}, {"frequency_cm-1": 227, "symmetry": "A1 (∥ c)", "relative_intensity": 68, "raman_active": true, "kinetic_energy": "S 68%, Sn 26%"}, {"frequency_cm-1": 228, "symmetry": "B2 (∥ b)", "relative_intensity": 35, "raman_active": true, "kinetic_energy": "S 79%, Sn 16%"}, {"frequency_cm-1": 232, "symmetry": "A2", "relative_intensity": null, "raman_active": true, "kinetic_energy": "S 86%"}, {"frequency_cm-1": 234, "symmetry": "B2 (∥ b)", "relative_intensity": 29, "raman_active": true, "kinetic_energy": "S 80%, In 18%"}, {"frequency_cm-1": 241, "symmetry": "B2 (∥ b)", "relative_intensity": 0, "raman_active": true, "kinetic_energy": "S 93%"}, {"frequency_cm-1": 244, "symmetry": "B1 (∥ a)", "relative_intensity": 3, "raman_active": true, "kinetic_energy": "S 84%"}, {"frequency_cm-1": 249, "symmetry": "A1 (∥ c)", "relative_intensity": 0, "raman_active": true, "kinetic_energy": "S 94%"}, {"frequency_cm-1": 254, "symmetry": "B1 (∥ a)", "relative_intensity": 2, "raman_active": true, "kinetic_energy": "S 94%"}, {"frequency_cm-1": 287, "symmetry": "A2", "relative_intensity": null, "raman_active": true, "kinetic_energy": "S 94%"}, {"frequency_cm-1": 287, "symmetry": "A1 (∥ c)", "relative_intensity": 11, "raman_active": true, "kinetic_energy": "S 90%"}, {"frequency_cm-1": 289, "symmetry": "B2 (∥ b)", "relative_intensity": 11, "raman_active": true, "kinetic_energy": "S 89%"}, {"frequency_cm-1": 291, "symmetry": "A1 (∥ c)", "relative_intensity": 3, "raman_active": true, "kinetic_energy": "S 93%"}, {"frequency_cm-1": 292, "symmetry": "B1 (∥ a)", "relative_intensity": 6, "raman_active": true, "kinetic_energy": "S 91%"}, {"frequency_cm-1": 322, "symmetry": "B2 (∥ b)", "relative_intensity": 7, "raman_active": true, "kinetic_energy": "S 88%", "motion": "stretches Ag–S"}, {"frequency_cm-1": 325, "symmetry": "A1 (∥ c)", "relative_intensity": 2, "raman_active": true, "kinetic_energy": "S 93%", "motion": "stretches Ag–S"}, {"frequency_cm-1": 330, "symmetry": "A1 (∥ c)", "relative_intensity": 3, "raman_active": true, "kinetic_energy": "S 94%", "motion": "stretches Cu–S"}, {"frequency_cm-1": 334, "symmetry": "B1 (∥ a)", "relative_intensity": 3, "raman_active": true, "kinetic_energy": "S 88%", "motion": "stretches Ag–S"}, {"frequency_cm-1": 372, "symmetry": "A1 (∥ c)", "relative_intensity": 0, "raman_active": true, "kinetic_energy": "S 98%", "motion": "stretches Ag–S"}]}, "structure": {"cell": {"a": 7.56, "b": 7.547, "c": 10.67}, "sites": [["Ag", "2a", 0, 0, 0], ["Cu", "2b", 0, 0.5, 0.2332], ["In", "4d", 0, 0.2488, 0.6172], ["Sn", "4c", 0.25, 0, 0.3679], ["S", "4c", 0.2437, 0, 0.6101], ["S", "4c", 0.267, 0, 0.1305], ["S", "4d", 0, 0.2427, 0.3669], ["S", "4d", 0, 0.2672, 0.8636]], "relaxed_in": "r²SCAN", "starting_structure": "a calculated one from the Materials Project"}, "ground_state": {"method": "r²SCAN", "program": "dft", "energy_above_hull_meV_per_atom": 9, "magnetic_order": "none"}, "notes_on_the_results": {"notes": ["The Born charges, as means over directions and each element's atoms, are 0.80 for Ag, 0.78 for Cu, 3.36 for In, 3.97 for Sn and −2.03 for S. A line's dipole needn't follow from the mean Born charges, since their principal values run from 2.54 to 4.58 for In, from 3.13 to 5.27 for Sn and from −2.43 to −1.68 for S."]}, "run_times": {"this_property": ["r²SCAN DFPT Γ-point phonons, permittivity and Born charges with their ground state (14 atoms, 72 k-points, 6×6×6 k-mesh for the density and further k-points of its own for the field's response): 4.6 min on 16 vCPUs (Intel Xeon)."]}}